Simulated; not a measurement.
{"formula": "LiBa2AsO", "space_group": "P2_1/m", "property": "refractive index and optical absorption", "method": {"name": "r²SCAN+rVV10 by independent particles, moved to HSE06's gap, without excitons, local fields, phonons or spin–orbit coupling", "program": "dft", "known_error": "In our tests on 54 crystals with direct gaps over 1.2 eV, it missed the refractive index measured below the gap by 3% on average, while Abbe numbers were about a quarter too high, and absorption near the edge was often only half the measured."}, "notes": ["The onsets share the error of HSE06's gap. In our tests on 150 semiconductors to which it gave 1 to 4 eV, HSE06 missed the measured gap by 0.3 eV on average, and was up to about 1 eV too narrow in ionic ones.", "The remaining notes are on the crystal's structure and ground state.", "The gap in r²SCAN+rVV10 is typically 20 to 30% too narrow, by our tests."], "caution": "Some of these results are doubtful; see the notes after them.", "structure": {"cell": {"a": 6.961, "b": 4.332, "c": 8.576, "beta": 107.48}, "sites": [["Li", "2e", 0.0537, 0.25, 0.2497], ["Ba", "2e", 0.6893, 0.25, 0.8867], ["Ba", "2e", 0.7151, 0.25, 0.4601], ["As", "2e", 0.1578, 0.25, 0.8002], ["O", "2e", 0.3322, 0.25, 0.3352]], "relaxed_in": "r²SCAN+rVV10", "starting_structure": "a calculated one from the Alexandria database"}, "values": {"refractive_index_at_long_wavelengths": 2.48, "electronic_permittivity": 6.15, "refractive_index_at_589_nm": 2.75, "refractive_index_at_589_nm_by_polarisation": {"along b": 2.51, "nearly perpendicular to the bc plane": 2.78, "at 8° from c": 2.97}, "birefringence_at_long_wavelengths": 0.061, "birefringence_at_589_nm": 0.459, "abbe_number": null, "onset_of_direct_absorption_at_1_per_μm_eV": 1.7, "onset_above_band_gap_eV": 0.08, "onset_of_direct_absorption_at_10_per_μm_eV": 2.56, "direct_absorption_at_589_nm_per_μm": 3.6, "efficiency_of_an_ideal_solar_cell_0.5_μm_thick_by_direct_absorption_percent": 27.5}, "ground_state": {"method": "r²SCAN+rVV10", "program": "dft", "energy_above_hull_meV_per_atom": 26, "magnetic_order": "none"}, "notes_on_the_results": {"notes": ["Every transition is moved up by 0.44 eV, which makes the least direct gap 1.64 eV, as in HSE06. That is also its band gap, to within 0.02 eV.", "The transition across r²SCAN+rVV10's least direct gap, at Γ, is forbidden or nearly so: its Kane energy 2|p|²/m is under 0.01 eV. The first transition at that point whose mean Kane energy is 1 eV or more lies 0.11 eV higher.", "Some polarisation reaches 1 per μm at 1.65 eV, and at 2.46 eV all of them do, a spread of 0.81 eV. The first polarisation lies along b and the last nearly perpendicular to the bc plane, 90° apart.", "Up to 9 eV, the mean ε₂, smoothed by 0.1 eV, has peaks of 4.8 at 2.9 eV, 6.5 at 3.9 eV and 6.5 at 5.9 eV.", "Light of 589 nm lies above the direct gap, so the index there is the real part of a complex one, which we haven't tested and which can change fast with the wavelength. The mean index rises by 0.3810 from 656 to 486 nm, for an Abbe number of 4.6, which doesn't count, since the crystal absorbs at or near those wavelengths.", "Sunlight (AM1.5G) offers 24.8 mA/cm² above the band gap of 1.62 eV, of which a film 500 nm thick on a mirror, with no reflection at its front, absorbs 22.6. With only the radiative loss of a perfect absorber with that gap, a film's efficiency would be 27.5%."]}, "run_times": {"this_property": ["HSE06 single point with band energies (10 atoms, 72 k-points, bands at 4 k-points): 23 s on 16 vCPUs (Intel Xeon).", "r²SCAN+rVV10 single point with independent-particle optics (10 atoms, 72 k-points, 36-point k-mesh for the optics, 110 bands, k·p interpolation between the k-points): 32 s on 4 vCPUs (AMD EPYC).", "r²SCAN+rVV10 single point with independent-particle optics (10 atoms, 72 k-points, 1 k-point for the optics, 36 empty bands): 19 s on 4 vCPUs (AMD EPYC).", "Together these used 9.5 vCPU-minutes."]}}